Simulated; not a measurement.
{"material": "Sc₃RuC₄ on c-BN(001)", "family": "contacts to nitride semiconductors", "design": {"semiconductor": "c-BN", "face": "(001)", "contact": "Sc3RuC4"}, "name": "Sc₃RuC₄ on c-BN(001)", "semiconductor": "c-BN", "semiconductor_face": "(001)", "contact": "Sc3RuC4", "contact_structure": "relaxed from COD 4302610", "contact_space_group": "Immm", "spin": "none, so any magnetic order is left out", "terminating_element": null, "segregated_element": null, "method": "Periodic cells of alternating semiconductor and contact, each with two interfaces and its own orientation of the contact, which takes the strain. The learned potential PET-MAD chose each cell's endings and arrangement. Our DFT code then relaxed all but the semiconductor's middle in r²SCAN (PAW, 480 eV). A barrier joins r²SCAN's Fermi level to the bulk's HSE06 band edges through the electrostatic potential in that middle, with spin–orbit coupling in the valence edge. It and the interface energy are means of the cell's two interfaces. The interface energy is against the bulk semiconductor and the strained contact, whose strain energy is the learned potential's, at the chemical potentials given, which are in the middle of any range that is left free, and against the pure element for any added atoms. That with no reservoir has each cell at the potentials that favour it least, of those that the two crystals allow. A relaxation has settled once its forces are under 0.12 eV/Å and the next step promises under 0.03 eV, or once they are under 0.35 eV/Å and two steps have gained under 0.03 eV.", "check_against_measurements": {"summary": "This method failed its comparison with measurements on such contacts. Against published electron barriers of 13 contacts on GaN and AlN, it was 1.16 eV off (root mean square), though studies of n-type and p-type layers differ by more than that among themselves. Within one study, the difference between two contacts was 1.00 eV off, which is worse than the 0.42 eV of predicting none. AlGaN₂, BN, most compounds and interface energies are unchecked. That comparison came before the search was made to favour stoichiometric faces, and a rerun of most of its cases was still worse than predicting none. The calculated gaps of GaN and AlN are 3.15 and 5.61 eV, against a measured 3.43 (Liu et al., MRS Proceedings) and 6.02 (Physical Review B 82, 075208, 2010). So these values are this method's, and aren't known to be a real contact's.", "properties": {}}, "notes": ["with one cell, the barrier is that of the arrangement found, and another search could give a different one", "every interface is clean and at 0 K; the search lets the outer 3 to 4 Å of each crystal mix, which for a reactive metal can take up most or all of the contact, as that may be only 11 Å thick", "the search is short and can miss the lowest arrangement, and the barriers have no image lowering or band bending", "the k-mesh is shifted to leave out the zone's centre, so states at a band's very edge aren't sampled; a negative barrier means that the Fermi level lies in the band, and its size is rough", "VASP supplied the band edges' small steps from the k-mesh to the true extrema, and the spin–orbit shift", "in choosing the cells, any more or less N than a stoichiometric face has was priced at whichever end of the semiconductor's range of chemical potentials favours it least"], "electron_barrier_eV": 3.02, "hole_barrier_eV": 2.76, "hse06_band_gap_eV": 5.78, "interface_energy_J_per_m2": 2.0, "interface_energy_with_no_reservoir_J_per_m2": 3.84, "values_are": "means over the cells", "cells_without_a_result": 0, "barrier_standard_error_eV": 0.27, "barrier_standard_error_is": "from the 0.27 eV by which such a contact's cells usually scatter", "chemical_potentials_against_the_elements_eV": {"B": -1.32, "N": -1.32, "Sc": -0.59, "Ru": -1.76, "C": -0.44}, "cells": [{"contact_face": "(001)", "contact_strains_percent": [6.6, -4.0], "area_angstrom2": 45.7, "formula": "C25B62N65Ru6Sc24", "electron_barrier_eV": 3.02, "hole_barrier_eV": 2.76, "interface_energy_J_per_m2": 2.0, "rough_electron_barriers_at_the_semiconductors_upper_and_lower_faces_from_the_field_in_its_middle_eV": [3.14, 2.9], "k_mesh": [6, 4, 1], "largest_force_eV_per_angstrom": 0.271, "relaxation_settled": true, "thickest_mixed_layer_angstrom": 0.5, "contact_atoms": 55, "contact_atoms_over_3.6_angstrom_from_the_semiconductors": 31, "structure_from_the_learned_potential": {"lattice_angstrom": [[2.555, 5.11, 0.0], [-7.665, 2.555, 0.0], [-1.716, 2.357, 31.657]], "species": ["C", "C", "C", "C", "C", "C", "Sc", "Sc", "Sc", "Sc", "Sc", "Sc", "N", "N", "N", "C", "N", "N", "B", "B", "B", "B", "B", "B", "B", "N", "N", "N", "N", "N", "N", "N", "B", "B", "B", "B", "B", "B", "B", "N", "N", "N", "N", "N", "N", "N", "B", "B", "B", "B", "B", "B", "B", "N", "N", "N", "N", "N", "N", "N", "B", "B", "B", "B", "B", "B", "B", "N", "N", "N", "N", "N", "N", "N", "B", "B", "B", "B", "B", "B", "B", "N", "N", "N", "N", "N", "N", "N", "B", "B", "B", "B", "B", "B", "B", "N", "N", "N", "N", "N", "N", "N", "B", "B", "B", "B", "B", "B", "B", "N", "N", "N", "N", "N", "N", "N", "B", "B", "B", "B", "B", "B", "B", "N", "N", "N", "N", "N", "N", "N", "B", "B", "B", "B", "B", "B", "Sc", "N", "N", "N", "N", "Sc", "Sc", "Sc", "Sc", "Sc", "C", "C", "C", "C", "C", "C", "Ru", "Ru", "Ru", "Sc", "Sc", "Sc", "C", "C", "C", "C", "C", "C", "Sc", "Sc", "Sc", "Sc", "Sc", "Sc", "C", "C", "C", "C", "C", "C", "Ru", "Ru", "Ru", "Sc", "Sc", "Sc"], "cartesian_positions_angstrom": [[-0.015, 2.967, -11.246], [-0.305, 4.435, -11.244], [-3.678, 3.584, -11.185], [-4.291, 6.346, -11.175], [-3.397, 2.155, -11.175], [-7.163, 2.657, -11.165], [-1.403, 1.186, -10.479], [-5.752, 4.288, -10.285], [-2.241, 5.62, -10.232], [-0.096, 3.734, -9.227], [-3.366, 3.051, -9.093], [-4.654, 6.824, -9.081], [-5.322, 2.546, -8.652], [-3.811, 5.034, -8.214], [-6.339, 5.148, -8.201], [-1.354, 2.061, -8.164], [-1.272, 5.143, -8.167], [-1.256, 0.462, -8.088], [-5.095, 5.042, -7.367], [-2.547, 5.111, -7.354], [0.091, 2.493, -7.243], [-5.147, 2.54, -7.235], [-0.106, 5.184, -7.218], [-2.319, 2.448, -7.012], [-0.292, 0.107, -6.986], [-5.104, 6.434, -6.394], [-5.107, 3.81, -6.369], [-2.562, 6.394, -6.372], [-2.546, 3.783, -6.36], [0.001, 3.838, -6.364], [0.053, 1.295, -6.256], [-2.605, 1.252, -6.222], [-3.825, 3.822, -5.431], [-3.831, 6.405, -5.437], [1.259, 3.834, -5.414], [-1.266, 3.833, -5.414], [-6.354, 3.829, -5.379], [-1.317, 6.387, -5.372], [-1.294, 1.279, -5.311], [-3.841, 5.117, -4.554], [-3.844, 2.558, -4.508], [-6.374, 5.112, -4.52], [-1.296, 5.102, -4.514], [-6.38, 2.553, -4.506], [-1.277, 2.566, -4.498], [1.278, 5.099, -4.497], [2.554, 5.103, -3.584], [0.002, 2.559, -3.589], [-5.109, 2.553, -3.582], [-5.102, 5.118, -3.604], [-0.008, 5.106, -3.591], [-2.558, 2.565, -3.582], [-2.567, 5.105, -3.604], [0.0, 1.278, -2.71], [0.0, 3.832, -2.71], [-5.11, 3.832, -2.71], [-5.11, 6.387, -2.71], [-2.555, 1.278, -2.71], [-2.555, 3.832, -2.71], [-2.555, 6.387, -2.71], [-3.832, 6.387, -1.807], [-6.387, 3.832, -1.807], [-1.278, 6.387, -1.807], [-3.832, 3.832, -1.807], [1.278, 3.832, -1.807], [-1.278, 1.278, -1.807], [-1.278, 3.832, -1.807], [-6.387, 2.555, -0.903], [-6.387, 5.11, -0.903], [-3.832, 2.555, -0.903], [-3.832, 5.11, -0.903], [1.278, 5.11, -0.903], [-1.278, 2.555, -0.903], [-1.278, 5.11, -0.903], [-2.555, 5.11, 0.0], [-5.11, 2.555, 0.0], [0.0, 5.11, 0.0], [-2.555, 2.555, 0.0], [-5.11, 5.11, 0.0], [0.0, 0.0, 0.0], [0.0, 2.555, 0.0], [-2.555, 6.387, 0.903], [-5.11, 3.832, 0.903], [-2.555, 1.278, 0.903], [-2.555, 3.832, 0.903], [-5.11, 6.387, 0.903], [0.0, 1.278, 0.903], [0.0, 3.832, 0.903], [-1.278, 3.832, 1.807], [-1.278, 6.387, 1.807], [1.278, 3.832, 1.807], [-1.278, 1.278, 1.807], [-3.832, 3.832, 1.807], [-3.832, 6.387, 1.807], [-6.387, 3.832, 1.807], [-1.278, 5.11, 2.71], [-3.832, 2.555, 2.71], [1.278, 5.11, 2.71], [-1.278, 2.555, 2.71], [-3.832, 5.11, 2.71], [-6.387, 2.555, 2.71], [-6.387, 5.11, 2.71], [0.003, 2.553, 3.601], [0.003, 5.108, 3.601], [-5.109, 5.119, 3.618], [0.002, -0.015, 3.62], [-2.558, 2.549, 3.604], [-2.555, 5.117, 3.605], [-5.11, 2.558, 3.607], [0.014, 3.828, 4.498], [-2.553, 3.833, 4.5], [-2.558, 1.271, 4.508], [0.004, 1.272, 4.515], [-2.56, 6.398, 4.514], [-5.113, 3.837, 4.523], [-5.106, 6.377, 4.54], [-3.825, 3.883, 5.381], [-1.288, 1.231, 5.387], [-1.244, 3.858, 5.386], [-6.39, 3.826, 5.403], [-1.284, 6.364, 5.409], [1.26, 3.835, 5.425], [-3.819, 6.383, 5.442], [-1.313, 5.091, 6.274], [1.296, 5.093, 6.286], [-1.262, 2.576, 6.31], [-3.812, 2.548, 6.314], [-3.857, 5.125, 6.353], [1.229, 2.533, 6.381], [-6.338, 2.538, 6.394], [-5.037, 2.862, 7.06], [-0.06, 2.231, 7.111], [-2.5, 2.903, 7.15], [-2.5, 4.885, 7.193], [2.379, 5.041, 7.292], [-5.142, 5.144, 7.325], [-0.077, 5.624, 7.952], [-5.002, 3.814, 8.174], [-0.238, 1.259, 8.175], [-5.282, 6.37, 8.203], [-2.258, 5.598, 8.562], [-6.362, 2.465, 9.108], [-3.115, 3.704, 9.181], [-5.458, 5.294, 10.237], [-0.96, 1.76, 10.343], [-1.811, 5.988, 10.585], [0.253, 5.033, 11.024], [0.325, 3.648, 11.103], [-6.693, 3.332, 11.166], [-3.849, 7.008, 11.218], [-2.982, 2.8, 11.226], [-3.326, 4.214, 11.28], [-2.547, 1.418, 12.738], [0.635, 2.201, 12.727], [-3.698, 5.586, 12.799], [-1.42, 3.977, 12.762], [1.952, 4.748, 12.721], [-4.87, 3.029, 12.72], [-2.997, 2.796, 14.337], [0.381, 3.649, 14.328], [-3.89, 7.06, 14.35], [0.152, 5.046, 14.328], [-6.684, 3.337, 14.334], [-3.304, 4.169, 14.352], [-1.868, 6.053, 15.051], [-1.012, 1.791, 15.09], [-5.304, 5.184, 15.083], [0.268, 4.357, 16.568], [-6.568, 2.632, 16.576], [-3.153, 3.489, 16.587], [-1.145, 2.48, 17.314], [-5.41, 5.887, 17.318], [-4.562, 1.624, 17.306], [-1.734, 5.356, 17.306], [-0.891, 1.095, 17.325], [-5.16, 4.502, 17.314], [-1.401, 3.929, 18.876], [1.972, 4.775, 18.92], [-4.904, 3.061, 18.883], [-2.716, 1.359, 18.96], [0.676, 2.214, 18.906], [-3.59, 5.632, 18.941]]}, "structure_relaxed_in_r2scan": {"lattice_angstrom": [[2.555, 5.11, 0.0], [-7.665, 2.555, 0.0], [-1.729, 2.387, 31.712]], "species": ["C", "C", "C", "C", "C", "C", "Sc", "Sc", "Sc", "Sc", "Sc", "Sc", "N", "N", "N", "C", "N", "N", "B", "B", "B", "B", "B", "B", "B", "N", "N", "N", "N", "N", "N", "N", "B", "B", "B", "B", "B", "B", "B", "N", "N", "N", "N", "N", "N", "N", "B", "B", "B", "B", "B", "B", "B", "N", "N", "N", "N", "N", "N", "N", "B", "B", "B", "B", "B", "B", "B", "N", "N", "N", "N", "N", "N", "N", "B", "B", "B", "B", "B", "B", "B", "N", "N", "N", "N", "N", "N", "N", "B", "B", "B", "B", "B", "B", "B", "N", "N", "N", "N", "N", "N", "N", "B", "B", "B", "B", "B", "B", "B", "N", "N", "N", "N", "N", "N", "N", "B", "B", "B", "B", "B", "B", "B", "N", "N", "N", "N", "N", "N", "N", "B", "B", "B", "B", "B", "B", "Sc", "N", "N", "N", "N", "Sc", "Sc", "Sc", "Sc", "Sc", "C", "C", "C", "C", "C", "C", "Ru", "Ru", "Ru", "Sc", "Sc", "Sc", "C", "C", "C", "C", "C", "C", "Sc", "Sc", "Sc", "Sc", "Sc", "Sc", "C", "C", "C", "C", "C", "C", "Ru", "Ru", "Ru", "Sc", "Sc", "Sc"], "cartesian_positions_angstrom": [[0.009, 2.976, -11.258], [-0.293, 4.416, -11.252], [-3.677, 3.564, -11.25], [-4.283, 6.359, -11.204], [-3.414, 2.153, -11.242], [-7.173, 2.642, -11.2], [-1.406, 1.185, -10.512], [-5.756, 4.253, -10.232], [-2.217, 5.617, -10.2], [-0.107, 3.711, -9.184], [-3.374, 2.996, -9.102], [-4.58, 6.838, -9.045], [-5.322, 2.544, -8.711], [-3.802, 5.019, -8.221], [-6.344, 5.132, -8.217], [-1.386, 2.069, -8.171], [-1.289, 5.121, -8.177], [-1.26, 0.452, -8.102], [-5.088, 5.0, -7.389], [-2.556, 5.094, -7.326], [0.031, 2.479, -7.26], [-4.806, 2.515, -7.263], [-0.117, 5.179, -7.212], [-2.675, 2.463, -7.065], [-0.31, 0.114, -6.996], [-5.103, 6.454, -6.396], [-5.086, 3.821, -6.363], [-2.543, 6.374, -6.356], [-2.536, 3.814, -6.309], [-0.008, 3.826, -6.371], [0.049, 1.298, -6.274], [-2.601, 1.236, -6.205], [-3.825, 3.842, -5.44], [-3.81, 6.418, -5.464], [1.253, 3.827, -5.444], [-1.287, 3.824, -5.431], [-6.334, 3.827, -5.42], [-1.32, 6.36, -5.375], [-1.316, 1.28, -5.344], [-3.833, 5.121, -4.543], [-3.844, 2.556, -4.504], [-6.365, 5.123, -4.531], [-1.291, 5.089, -4.495], [-6.376, 2.562, -4.521], [-1.277, 2.554, -4.5], [1.277, 5.096, -4.506], [2.563, 5.104, -3.612], [0.007, 2.555, -3.613], [-5.107, 2.557, -3.61], [-5.095, 5.118, -3.623], [-0.011, 5.103, -3.602], [-2.569, 2.56, -3.605], [-2.564, 5.108, -3.613], [0.0, 1.278, -2.71], [0.0, 3.832, -2.71], [-5.11, 3.832, -2.71], [-5.11, 6.387, -2.71], [-2.555, 1.278, -2.71], [-2.555, 3.832, -2.71], [-2.555, 6.387, -2.71], [-3.832, 6.387, -1.807], [-6.387, 3.832, -1.807], [-1.278, 6.387, -1.807], [-3.832, 3.832, -1.807], [1.278, 3.832, -1.807], [-1.278, 1.278, -1.807], [-1.278, 3.832, -1.807], [-6.387, 2.555, -0.903], [-6.387, 5.11, -0.903], [-3.832, 2.555, -0.903], [-3.832, 5.11, -0.903], [1.278, 5.11, -0.903], [-1.278, 2.555, -0.903], [-1.278, 5.11, -0.903], [-2.555, 5.11, 0.0], [-5.11, 2.555, 0.0], [0.0, 5.11, 0.0], [-2.555, 2.555, 0.0], [-5.11, 5.11, 0.0], [0.0, 0.0, 0.0], [0.0, 2.555, 0.0], [-2.555, 6.387, 0.903], [-5.11, 3.832, 0.903], [-2.555, 1.278, 0.903], [-2.555, 3.832, 0.903], [-5.11, 6.387, 0.903], [0.0, 1.278, 0.903], [0.0, 3.832, 0.903], [-1.278, 3.832, 1.807], [-1.278, 6.387, 1.807], [1.278, 3.832, 1.807], [-1.278, 1.278, 1.807], [-3.832, 3.832, 1.807], [-3.832, 6.387, 1.807], [-6.387, 3.832, 1.807], [-1.278, 5.11, 2.71], [-3.832, 2.555, 2.71], [1.278, 5.11, 2.71], [-1.278, 2.555, 2.71], [-3.832, 5.11, 2.71], [-6.387, 2.555, 2.71], [-6.387, 5.11, 2.71], [0.003, 2.554, 3.608], [0.002, 5.111, 3.608], [-5.111, 5.126, 3.615], [0.001, -0.01, 3.617], [-2.558, 2.558, 3.615], [-2.555, 5.111, 3.612], [-5.112, 2.554, 3.614], [0.008, 3.83, 4.495], [-2.555, 3.836, 4.512], [-2.561, 1.278, 4.513], [0.003, 1.27, 4.514], [-2.556, 6.392, 4.513], [-5.114, 3.846, 4.516], [-5.106, 6.384, 4.536], [-3.833, 3.882, 5.4], [-1.293, 1.234, 5.4], [-1.239, 3.863, 5.405], [-6.392, 3.835, 5.408], [-1.282, 6.358, 5.433], [1.249, 3.841, 5.437], [-3.814, 6.38, 5.452], [-1.308, 5.093, 6.285], [1.307, 5.1, 6.273], [-1.26, 2.579, 6.315], [-3.813, 2.561, 6.32], [-3.857, 5.13, 6.353], [1.233, 2.531, 6.369], [-6.346, 2.544, 6.379], [-5.043, 2.848, 7.06], [-0.057, 2.241, 7.113], [-2.504, 2.847, 7.16], [-2.501, 4.906, 7.192], [2.403, 5.055, 7.267], [-5.146, 5.144, 7.323], [-0.013, 5.502, 8.006], [-5.03, 3.809, 8.171], [-0.234, 1.256, 8.16], [-5.297, 6.375, 8.196], [-2.266, 5.614, 8.553], [-6.388, 2.479, 9.096], [-3.132, 3.694, 9.125], [-5.461, 5.299, 10.239], [-0.956, 1.809, 10.334], [-1.833, 5.992, 10.564], [0.232, 5.083, 11.057], [0.303, 3.693, 11.095], [-6.719, 3.344, 11.166], [-3.831, 7.043, 11.236], [-2.999, 2.832, 11.218], [-3.379, 4.223, 11.272], [-2.521, 1.44, 12.738], [0.563, 2.23, 12.717], [-3.685, 5.618, 12.799], [-1.46, 4.023, 12.777], [1.961, 4.755, 12.742], [-4.871, 3.047, 12.737], [-3.018, 2.81, 14.35], [0.362, 3.683, 14.328], [-3.885, 7.084, 14.336], [0.153, 5.081, 14.33], [-6.709, 3.372, 14.33], [-3.334, 4.193, 14.345], [-1.87, 6.083, 15.09], [-1.022, 1.834, 15.113], [-5.321, 5.198, 15.102], [0.265, 4.396, 16.582], [-6.583, 2.651, 16.563], [-3.168, 3.514, 16.594], [-1.158, 2.526, 17.342], [-5.416, 5.912, 17.335], [-4.597, 1.651, 17.337], [-1.719, 5.378, 17.336], [-0.901, 1.132, 17.342], [-5.184, 4.517, 17.332], [-1.348, 3.972, 18.927], [1.979, 4.799, 18.946], [-5.009, 3.055, 18.918], [-2.736, 1.434, 18.95], [0.658, 2.24, 18.917], [-3.583, 5.598, 18.932]]}}], "notes_on_the_results": {"notes": ["in cell 1 one or more of the contact's atoms have at least four N neighbours, as in their nitride, which the mixed layer's thickness can miss; the barrier is that of this reacted interface", "the search could add or remove atoms at the chemical potentials given, as if from a reservoir, and the interface energy includes what that gained; had the two crystals been their only source, with pure elements left over, the same cells would give 3.84 J/m², or less if those elements reacted in turn"]}, "run_times": ["structure search with the learned potential PET-MAD (182 atoms): 1,405 s on 16 vCPUs (AMD EPYC).", "r²SCAN relaxation in our DFT code (182 atoms): 288 s on 16 vCPUs (AMD EPYC).", "r²SCAN single point in our DFT code (182 atoms): 508 s on 16 vCPUs (AMD EPYC)."]}